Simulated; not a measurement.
{"formula": "Ba2VSi2O8", "space_group": "P4bm", "property": "vacancy", "of": {"defect": "Ba vacancy", "charge": 0}, "method": {"name": "r²SCAN+U (U = 1 eV on V) supercell, relaxed in a fixed cell", "program": "dft", "known_error": ""}, "notes": ["It is in an antiferromagnetic supercell of 78 atoms that repeats every 10.0 Å.", "In the compound the chemical potential of Ba is at most its element's, and wherever it is lower, the vacancy costs less by as much.", "Only the neutral defect was calculated, though in a crystal with a gap a charged one may cost less.", "The remaining notes are on the crystal's structure and ground state.", "r²SCAN+U can choose the wrong magnetic order, or give one to a crystal that really has none.", "A U can give moments to a compound with one d electron that really has none, as it does the metal SrVO₃, and VO₂, whose ions really pair."], "caution": "The crystal's structure or ground state is in some doubt; see the notes after the results.", "structure": {"cell": {"a": 8.506, "c": 5.229}, "sites": [["Ba", "4c", 0.1717, 0.6717, 0], ["V", "2a", 0, 0, 0.461], ["Si", "4c", 0.3704, 0.8704, 0.4778], ["O", "2a", 0, 0, 0.7722], ["O", "2b", 0.5, 0, 0.3656], ["O", "4c", 0.3714, 0.8714, 0.7826], ["O", "8d", 0.0775, 0.2055, 0.3456]], "relaxed_in": "r²SCAN+U (U = 1 eV on V)", "starting_structure": "a measured one from the Crystallography Open Database"}, "values": {"formation_energy_with_its_atom_put_in_its_element_eV": 7.36, "element_as": "bcc Ba (space group Im-3m)", "change_of_net_moment_muB": 0.0}, "ground_state": {"method": "r²SCAN+U", "program": "dft", "energy_above_hull_meV_per_atom": 0, "magnetic_order": "antiferromagnetic", "kind_of_order_is_decided_in_this_method": false}, "notes_on_the_results": {"notes": ["Relaxing moves the nearest atoms: 8 O by between 0.09 Å inwards and 0.29 Å outwards.", "The crystal's gap in r²SCAN+U is 2.42 eV, and the vacancy leaves 4.0 empty states in it, about 0.7 eV above the valence band, and 8.0 empty states in it, about 1.6 eV above the valence band.", "If Ba's charge in the crystal is +2, as was assumed, its vacancy leaves two holes. A U can hold them on single atoms, so relaxations were started with them on chosen atoms, and with none chosen. In the lowest, they go mainly to 2 V at 4.0 Å from the empty site. The moment within those atoms' spheres is 0.0 μB, against 0.7 in the crystal. Every start ended in that state. No start put a lone hole on a single anion. Other placements may be lower.", "A learned potential (PET-OMat) gave DFT its first guess. It also pushed the atoms around this vacancy to look for other minima, and the lowest that it reached in that way led DFT to the same energy as another starting structure. Two further starting structures for DFT had a new bond between two of the vacancy's anions. Those gave no clearly lower form.", "The remaining notes are on the crystal's structure and ground state.", "The magnetic order is undecided, since the lowest states are too close to rank with confidence.", "The gap depends on the order: in r²SCAN+U and on the same k-points, another state, with a net moment of 1.0 μB per formula unit, has a gap that is 0.10 eV narrower."]}, "run_times": {"this_property": ["The learned potential PET-OMat, relaxations of a supercell with a vacancy (77 atoms, 1 defect position): 3.9 min on 16 vCPUs (AMD EPYC).", "r²SCAN+U relaxation in a fixed cell, 13 runs (9 k-points, spin-polarised): from 92 s (78 atoms, 6 steps) to 6.7 min (77 atoms, 13 steps) on 16 vCPUs (AMD EPYC), summing to 49 min.", "r²SCAN+U single point (26 atoms, 27 k-points, spin-polarised): 47 s on 4 vCPUs (AMD EPYC).", "r²SCAN+U single point, 3 runs (spin-polarised): from 16 s (26 atoms, 48 k-points) to 93 s (77 atoms, 16 k-points) on 16 vCPUs (AMD EPYC), summing to 3.1 min.", "Together these used 15 vCPU-hours.", "Its runs, timed or not, include those on the perfect crystal, but not any shared ones behind its element's energy."]}}